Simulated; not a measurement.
{"formula": "Sc2ZrCo3", "space_group": "P-3m1", "property": "electric field gradients and quadrupole couplings", "method": {"name": "r²SCAN", "program": "dft", "known_error": "In our tests on 74 crystals, none a known magnet or with a U, 83 quadrupole couplings lay typically 10% from the measured ones, but small ones can be far off, and in four salts with nearly degenerate d orbitals Fe's Mössbauer splittings were mostly 1.6 to 3 times too large."}, "notes": ["The gradients are for atoms at rest. Vzz is the tensor's principal value of largest size. A coupling is the size of eQVzz/h, for the isotope's tabulated quadrupole moment Q (Stone, IAEA, INDC(NDS)-0833, 2021). A site's number counts its element's sites in the structure's order.", "The gradients are those of the magnetic state, whose order, uneven filling of the orbitals or slight distortion can give a site a gradient or an asymmetry that the structure's symmetry forbids. Where it makes a site's atoms differ, the largest is given. An NQR line leaves out the hyperfine field of that order, which would split it.", "The remaining notes are on the crystal's structure and ground state.", "r²SCAN can give a metal moments that are too large, or that the real one lacks, and can choose the wrong order."], "caution": "Some of these results are doubtful; see the notes after them.", "values": {"sites": {"Sc1": {"Vzz_1e21_V_per_m2": 0.19, "asymmetry": 0.0, "Vzz_axis": "along c (towards a neighbouring Co)", "isotope": "45Sc", "quadrupole_coupling_size_MHz": 1.02, "highest_NQR_line_MHz": 0.219}, "Sc2": {"Vzz_1e21_V_per_m2": -0.31, "asymmetry": 0.0, "Vzz_axis": "along c (towards a neighbouring Co)", "isotope": "45Sc", "quadrupole_coupling_size_MHz": 1.66, "highest_NQR_line_MHz": 0.355}, "Sc3": {"Vzz_1e21_V_per_m2": 0.14, "asymmetry": 0.0, "Vzz_axis": "along c (towards a neighbouring Co)", "isotope": "45Sc", "quadrupole_coupling_size_MHz": 0.755, "highest_NQR_line_MHz": 0.162}, "Zr": {"Vzz_1e21_V_per_m2": null}, "Co1": {"Vzz_1e21_V_per_m2": -0.17, "asymmetry": 0.0, "isotope": "59Co", "quadrupole_coupling_size_MHz": 1.72, "highest_NQR_line_MHz": 0.368}, "Co2": {"Vzz_1e21_V_per_m2": -0.34, "asymmetry": 0.0, "isotope": "59Co", "quadrupole_coupling_size_MHz": 3.47, "highest_NQR_line_MHz": 0.744}, "Co3": {"Vzz_1e21_V_per_m2": 0.62, "asymmetry": 0.0, "isotope": "59Co", "quadrupole_coupling_size_MHz": 6.27, "highest_NQR_line_MHz": 1.34}}}, "structure": {"cell": {"a": 4.471, "c": 10.955}, "sites": [["Sc", "1a", 0, 0, 0], ["Sc", "1b", 0, 0, 0.5], ["Sc", "2d", "1/3", "2/3", 0.1624], ["Zr", "2d", "1/3", "2/3", 0.6683], ["Co", "2c", 0, 0, 0.252], ["Co", "2d", "1/3", "2/3", 0.4161], ["Co", "2d", "1/3", "2/3", 0.9141]], "relaxed_in": "r²SCAN", "starting_structure": "a calculated one from the Alexandria database"}, "ground_state": {"method": "r²SCAN", "program": "dft", "energy_above_hull_meV_per_atom": 0, "magnetic_order": "ferromagnetic"}, "notes_on_the_results": {"notes": ["In 10²¹ V/m², Vzz comes out as −0.19 (asymmetry 0.00) at Zr. That isn't given as a value, since it changes much with the k-points.", "At Sc1, a coarser mesh of k-points changes the gradient by 6%.", "At Sc2, a coarser mesh of k-points changes the gradient by 10%.", "At Sc3, a coarser mesh of k-points changes the gradient by 12%.", "At Co1, Co2 and Co3, a coarser mesh of k-points may change the gradient by up to a quarter, or by 0.04 × 10²¹ V/m² where it is small."]}, "run_times": {"this_property": ["r²SCAN single point with electric field gradients, 2 runs (12 atoms, spin-polarised): 27 s (605 k-points) and 46 s (1,125 k-points) on 16 vCPUs (AMD EPYC)."]}}